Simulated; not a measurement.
{"formula": "Cr2V2OF6", "space_group": "Fd-3m", "property": "electric field gradients and quadrupole couplings", "method": {"name": "r²SCAN+U (U = 1 eV on Cr and 1 eV on V)", "program": "dft", "known_error": "In our tests on 74 crystals, none a known magnet or with a U, 83 quadrupole couplings lay typically 10% from the measured ones, but small ones can be far off, and in four salts with nearly degenerate d orbitals Fe's Mössbauer splittings were mostly 1.6 to 3 times too large."}, "notes": ["The gradients are for atoms at rest. Vzz is the tensor's principal value of largest size. A coupling is the size of eQVzz/h, for the isotope's tabulated quadrupole moment Q (Stone, IAEA, INDC(NDS)-0833, 2021).", "The remaining notes are on the crystal's structure and ground state.", "In our tests on five chlorides and bromides, the gap in r²SCAN with a U was up to 1.5 eV too narrow. We have tested no fluoride, whose gap may be several eV too narrow.", "r²SCAN+U can choose the wrong magnetic order, or give one to a crystal that really has none."], "caution": "The crystal's structure or ground state is in some doubt; see the notes after the results.", "values": {"sites": {"Cr": {"Vzz_1e21_V_per_m2": 6.95, "asymmetry": 0.04, "isotope": "53Cr", "quadrupole_coupling_size_MHz": 25.2, "highest_NQR_line_MHz": 12.6}, "V": {"Vzz_1e21_V_per_m2": 2.78, "asymmetry": 0.0, "Vzz_axis": "along ⟨111⟩", "isotope": "51V", "quadrupole_coupling_size_MHz": 3.5, "highest_NQR_line_MHz": 0.75}, "O": {"Vzz_1e21_V_per_m2": -0.05, "asymmetry": 0.0, "isotope": "17O", "quadrupole_coupling_size_MHz": 0.031, "highest_NQR_line_MHz": 0.009}, "F": {"Vzz_1e21_V_per_m2": -2.37, "asymmetry": 0.57}}}, "structure": {"origin_choice": 2, "cell": {"a": 10.138}, "sites": [["Cr", "16c", 0, 0, 0], ["V", "16d", 0.5, 0.5, 0.5], ["O", "8a", 0.125, 0.125, 0.125], ["F", "48f", 0.406, 0.125, 0.125]], "relaxed_in": "r²SCAN+U (U = 1 eV on Cr and 1 eV on V)", "starting_structure": "a calculated one from the Open Quantum Materials Database"}, "ground_state": {"method": "r²SCAN+U", "program": "dft", "energy_above_hull_meV_per_atom": 169, "magnetic_order": "ferrimagnetic"}, "notes_on_the_results": {"notes": ["Among the atoms of V, Vzz lies along 4 different directions.", "By Löwdin's projections, V's d orbitals hold 3.51 electrons, and dxy + dx²−y² − (dxz + dyz)/2 − dz² is −0.23, with z along the axis of Vzz. These counts move charge from anions to cations, so they compare only between sites with like neighbours, and to about 0.03 electron. A positive imbalance makes Vzz more positive, but uneven p orbitals, which aren't counted, often outweigh it.", "The gradients are those of the magnetic state, whose order, uneven filling of the orbitals or slight distortion can give a site a gradient or an asymmetry that the structure's symmetry forbids. Where it makes a site's atoms differ, the largest is given. Vzz runs from +2.35 to +2.78 at V and from +5.94 to +6.95 at Cr. An NQR line leaves out the hyperfine field of that order, which would split it.", "The remaining notes are on the crystal's structure and ground state.", "The lowest calculated mixture of competing phases rests on the fitted energy of Cr, with which that metal's compounds are usually off by 0.1 eV for each of its atoms, and seldom by over 0.3. Alloys and other metal-rich compounds of Cr are left out in r²SCAN+U, and one of them might lower the mixture.", "In its magnetic order, a distortion strains the crystal by up to 0.5% and shifts atoms by up to 0.01 Å, which is averaged out in the structure that is given.", "The electrons with a U may settle in several states, and this is the lowest that a search found in this cell."]}, "run_times": {"this_property": ["r²SCAN+U single point with electric field gradients (22 atoms, 196 k-points, spin-polarised): 31 s on 16 vCPUs (AMD EPYC).", "r²SCAN+U single point (22 atoms, 196 k-points, spin-polarised): 39 s on 16 vCPUs (AMD EPYC).", "Together these used 19 vCPU-minutes."]}}